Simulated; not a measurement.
{"formula": "NaEu2AlP3", "space_group": "C2/m", "property": "orbital make-up of the electronic states", "method": {"name": "r²SCAN, with Löwdin's projections of the states", "program": "our DFT code", "known_error": "In our tests on 61 crystals, our DFT code and VASP agreed within 0.05 eV on a centre and 1 point on a share nine times in ten, but another choice of orbitals often changes a share by 10 to 60% of itself, and typically moves a centre by 0.1 eV, or by 0.3 for an early metal's d and 0.7 for a metal's p."}, "notes": ["Our DFT code projects the states on free atoms' orbitals, made orthogonal by Löwdin's method, and our own script averages over energy, so counts and shares are approximate.", "A shell's centre is the mean energy of the middle 80% of its filled states, over all its element's atoms, and its marks are the means around their 10% and 90% points. Its count includes its share of the bonds, so a formally empty shell has one too.", "Energies are from the Fermi level, and states are counted down to −12 eV, or −17 for Eu 5d, Al 3p and P 3p. A shell may have gaps between its marks, so its centre is a mean and needn't be a level. Weight in a distant band can pull a mark far out, and the centre too.", "Densities of states are of both spins, and are converged to about 5%, except beside narrow peaks and in dips. Those at the Fermi level are averaged over about 0.1 eV, so beside a steep edge they take in its tail.", "The rest of the states lies in shells that aren't named, such as most elements' outer s, or in no orbital, as between the atoms. Most metals' empty p shells aren't projected on, so their neighbours' counts and shares take in part of that weight.", "The d shell of Eu is wide enough to take in part of the neighbours' states, so its weight in the filled states and at the Fermi level can be too high.", "These states are calculated without spin–orbit coupling, which would split Eu 4f.", "The remaining notes are on the crystal's structure and ground state.", "r²SCAN can make the volume of a compound of divalent Eu 5% too small.", "r²SCAN can choose the wrong magnetic order in a metal."], "caution": "The crystal's structure or ground state is in some doubt; see the notes after the results.", "structure": {"cell": {"a": 13.312, "b": 8.85, "c": 11.386, "beta": 108.67}, "sites": [["Na", "4g", 0, 0.1956, 0], ["Na", "4i", 0.0159, 0, 0.7574], ["Eu", "4e", 0.25, 0.25, 0], ["Eu", "4h", 0, 0.2539, 0.5], ["Eu", "8j", 0.1896, 0.2701, 0.3198], ["Al", "4i", 0.3378, 0, 0.2671], ["Al", "4i", 0.4705, 0, 0.1159], ["P", "4i", 0.1597, 0, 0.4946], ["P", "4i", 0.1634, 0, 0.1314], ["P", "4i", 0.329, 0, 0.4788], ["P", "4i", 0.3572, 0, 0.8995], ["P", "8j", 0.0639, 0.292, 0.7723]], "relaxed_in": "r²SCAN", "starting_structure": "a calculated one from the Materials Project"}, "values": {"filled_shells": {"Eu 5d": {"electrons_per_atom": 1.5, "centre_eV": null, "lower_mark_eV": null, "upper_mark_eV": -1.2}, "Eu 4f": {"electrons_per_atom": 6.9, "centre_eV": -0.29, "lower_mark_eV": -0.4, "upper_mark_eV": -0.2}, "Al 3p": {"electrons_per_atom": 1.8, "centre_eV": null, "lower_mark_eV": null, "upper_mark_eV": -2.7}, "P 3p": {"electrons_per_atom": 4.0, "centre_eV": -3.07, "lower_mark_eV": -5.3, "upper_mark_eV": -1.7}}, "states_at_the_fermi_level_per_eV_per_atom": 0.34, "mean_states_per_eV_per_atom_in_ranges_from_the_fermi_level": {"−1.5 to 0 eV": 1.37, "−0.3 to 0 eV": 3.72, "0 to 0.3 eV": 0.12, "0 to 1.5 eV": 0.24}, "shares_at_the_fermi_level_percent": {"Eu 4f": 82, "P 3p": 9, "Eu 5d": 7, "Al 3p": 1, "the rest": 3}, "states_at_the_fermi_level_per_eV_per_atom_of_its_element": {"Eu 5d": 0.079, "Eu 4f": 0.97, "Al 3p": 0.013, "P 3p": 0.067}}, "ground_state": {"method": "r²SCAN", "program": "our DFT code", "energy_above_hull_meV_per_atom": 0, "magnetic_order": "ferromagnetic", "kind_of_order_is_decided_in_this_method": false}, "notes_on_the_results": {"notes": ["Part of Eu 5d lies far down, among the s bands, which pull its lower mark down to −10.7 eV, and can pull its centre too, which comes out at −3.92 eV, so neither is given as a value.", "Part of Al 3p lies far down, among the s bands, which pull its lower mark down to −11.2 eV, and can pull its centre too, which comes out at −6.11 eV, so neither is given as a value.", "Within 1.5 eV of the Fermi level the density of states, per eV and atom and averaged over about 0.1 eV, is highest (7.29) at −0.30 eV. It stays above half of that from −0.42 to −0.18 eV. Within 1.5 eV of the Fermi level it is lowest (0.013) at −0.95 eV.", "The remaining notes are on the crystal's structure and ground state.", "The magnetic order is undecided, since the lowest states are too close to rank with confidence.", "r²SCAN puts europium's filled 4f states too high, which often closes a gap, and then makes its magnetic order unreliable. In that functional the crystal's electrons nearly fill whole bands, so the real one may well be a semiconductor."]}, "run_times": {"this_property": ["Our DFT code, r²SCAN single point with density of states (28 atoms, 100 k-points, 486-point k-mesh for the density of states, spin-polarised): 8.7 min on 16 vCPUs (AMD EPYC)."]}}